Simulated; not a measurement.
{"formula": "TlPO3", "space_group": "P2_1/c", "property": "spin–orbit splittings at the band edges", "method": {"name": "r²SCAN with spin–orbit coupling", "program": "dft", "known_error": "In our tests on 11 semiconductors with no atom heavier than tellurium, r²SCAN's split-off energies were typically 5% under the measured ones (in Carrier and Wei, arXiv:cond-mat/0403409), while its gaps are usually too narrow, and its spin splittings have had only one test against measurement (Sakano et al., arXiv:1205.3005)."}, "notes": ["The bands, and so the gap, were made self-consistent with spin–orbit coupling, with no atom moved.", "The crystal has an inversion, which with time reversal keeps every level twofold, so no band's spins are split.", "Coordinates of k are in the reciprocal axes of the conventional cell.", "The remaining notes are on the crystal's structure and ground state.", "The gap in r²SCAN is typically 20 to 30% too narrow, by our tests.", "With spin–orbit coupling a gap in r²SCAN is usually too narrow, so it needn't be nearer the real one than the gap without."], "values": {"r²SCAN_gap_without_the_coupling_eV": 4.29, "r²SCAN_gap_with_the_coupling_eV": 4.09, "valence_top_at": "Γ", "conduction_bottom_at": "near k = (0.37, 0, −0.17)", "valence_spin_splitting_meV": 0, "valence_spin_splitting_coefficient_α_eV_Å": 0, "conduction_spin_splitting_meV": 0, "conduction_spin_splitting_coefficient_α_eV_Å": 0}, "structure": {"cell": {"a": 6.299, "b": 4.273, "c": 13.092, "beta": 111.49}, "sites": [["Tl", "4e", 0.1861, 0.1615, 0.4103], ["P", "4e", 0.3585, 0.5068, 0.6819], ["O", "4e", 0.1457, 0.139, 0.1852], ["O", "4e", 0.3612, 0.6555, 0.5796], ["O", "4e", 0.4362, 0.7446, 0.282]], "relaxed_in": "r²SCAN", "starting_structure": "a calculated one from the Open Quantum Materials Database"}, "ground_state": {"method": "r²SCAN", "program": "dft", "energy_above_hull_meV_per_atom": 0, "magnetic_order": "none"}, "notes_on_the_results": {"notes": ["Without the coupling, neither edge is a threefold level that lies clear of the other bands, so no split-off energy is given."]}, "run_times": {"this_property": ["r²SCAN+SOC single point with band energies (20 atoms, 36 k-points, with a search for the band edges over many further k-points): 18 s on 16 vCPUs (AMD EPYC)."]}}